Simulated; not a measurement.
{"formula": "NaBa3OsO6", "space_group": "R-3c", "property": "relaxed structure and formation energy", "method": {"name": "r²SCAN", "program": "dft", "known_error": "On oxides and halides in our tests, it missed measured formation enthalpies by 0.07 eV per atom and volumes by 1% on average. Its competing phases and elements may have used any of our builds. Put on one zero, their energies agreed within 0.13 meV per atom in nine of ten, but about one magnetic run in fifty ended in another state."}, "notes": ["A learned potential took the relaxation's first steps, and DFT finished it. No distortion of lower symmetry was looked for, except any that an order of spins or orbitals brings, so the crystal may be unstable against one.", "The values with spin–orbit coupling rest on a further run, with no atom moved and the spins started along c. All the others leave it out.", "The hull is built from a list of measured and predicted phases of these elements, in the same method. Most of those were relaxed by a learned potential and then loosely by DFT, which in a few left the potential's cell as it was.", "In our tests the cohesive energies of 22 transition metals missed by 0.4 eV per atom on average, and a compound carries its elements' errors in proportion.", "The formation energy is relative to bcc Na, bcc Ba, hcp Os and O₂ molecules.", "Our list of phases has no other structure of this formula, so none was compared.", "With spin–orbit coupling a gap in r²SCAN is usually too narrow, so it needn't be nearer the real one than the gap without.", "The magnetic orders were compared without spin–orbit coupling, which is strong on Os, and can change which is lowest.", "r²SCAN can choose the wrong magnetic order, or give one to a crystal that really has none."], "caution": "Some of these results are doubtful; see the notes after them.", "values": {"formation_energy_eV_per_atom": -2.373, "energy_above_hull_meV_per_atom": 0, "cohesive_energy_eV_per_atom": 5.31, "band_gap_eV": 1.55, "gap_is_direct": false, "least_direct_gap_eV": 1.57, "density_g_per_cm3": 6.74, "volume_Å3_per_atom": 16.14, "magnetic_order": "antiferromagnetic", "kind_of_order_is_decided_in_this_method": true, "net_moment_μB_per_formula_unit": 0.0, "formation_energy_with_spin_orbit_eV_per_atom": -2.374, "band_gap_with_spin_orbit_eV": 1.21, "dimensions_of_bonding": 3, "is_polar": false, "nearest_neighbours_Å": {"Os–O": 1.99, "Na–O": 2.42, "Ba–O": 2.7}, "neighbours": {"Na": "6 O at 2.42 Å [distorted NaO₆ trigonal prism]", "Ba": "8 O at 2.70 to 2.91 Å", "Os": "6 O at 1.99 Å [OsO₆ octahedron]", "O": "1 Os at 1.99 Å, 1 Na at 2.42 Å and 4 Ba at 2.70 to 2.91 Å"}, "shortest_distances_of_other_pairs_Å": {"Na–Os": 2.98, "Ba–Os": 3.43, "Na–Ba": 3.61, "Ba–Ba": 3.84}, "lowest_mixture_of_other_formulas": [{"formula": "NaBa4Os2O9", "space_group": "P321", "share_of_atoms": 0.485, "formation_energy_eV_per_atom": -2.247, "structure_is_by_analogy": true}, {"formula": "BaO", "space_group": "Fm-3m", "share_of_atoms": 0.242, "formation_energy_eV_per_atom": -2.759, "structure_is_from": "the Materials Project"}, {"formula": "NaBa2OsO6", "space_group": "Fm-3m", "share_of_atoms": 0.151, "formation_energy_eV_per_atom": -2.208, "structure_is_from": "the Materials Project"}, {"formula": "Na3OsO4", "space_group": "P2/c", "share_of_atoms": 0.121, "formation_energy_eV_per_atom": -1.6, "structure_is_by_analogy": true}], "energy_above_that_mixture_meV_per_atom": -86}, "structure": {"cell": {"a": 10.168, "c": 11.9}, "sites": [["Na", "6a", 0, 0, 0.25], ["Ba", "18e", 0.355, 0, 0.25], ["Os", "6b", 0, 0, 0], ["O", "36f", 0.0171, 0.1663, 0.4014]], "relaxed_in": "r²SCAN", "before_relaxation": {"source": "a guess, made by putting other elements into another crystal's structure, and relaxing or resizing it with learned potentials", "space_group": "R-3c", "cell": {"a": 10.116, "c": 11.874}, "sites": [["Na", "6a", 0, 0, 0.25], ["Ba", "18e", 0.3547, 0, 0.25], ["Os", "6b", 0, 0, 0], ["O", "36f", 0.0157, 0.1653, 0.4016]]}}, "notes_on_the_results": {"notes": ["Through its 6 O, Na shares faces with 2 Os, edges with 9 Ba, and corners with 6 Ba. Through its 8 O, Ba shares faces with 4 Ba and 2 Os, edges with 3 Na and 4 Ba, and corners with 2 Na, 4 Ba and 2 Os. Through its 6 O, Os shares faces with 2 Na and 6 Ba, and corners with 6 Ba.", "The relaxed crystal is itself among the listed phases, one built by analogy with a form of NaBa₃RuO₆.", "The band gap is indirect, from the zone-boundary point k = (0, 1, 0.5) to the zone-boundary point k = (0.5, 0, 0.5). The least direct gap lies at the zone-boundary point k = (0.5, 0, 0.5). Here k is in the reciprocal axes of the conventional cell.", "Without a U, the gap in r²SCAN of a compound with moments on an open d shell can be several times too narrow."]}, "run_times": {"relaxation_and_ground_state": ["The learned potential PET-MAD, first guess at the structure, which DFT may not use (22 atoms): 9 s on 4 vCPUs (Intel Xeon).", "r²SCAN single point, 4 runs (22 atoms, 32 k-points): from 16 s (light settings) to 28 s (spin-polarised, light settings) on 4 vCPUs (Intel Xeon), summing to 78 s.", "r²SCAN single point, 6 runs (spin-polarised): from 8 s to 20 s (both of those: 44 atoms, 16 k-points, light settings) on 16 vCPUs, summing to 79 s.", "r²SCAN relaxation (22 atoms, 54 k-points, spin-polarised, 5 steps): 18 s on 16 vCPUs (Intel Xeon).", "r²SCAN single point with band energies, 4 runs (22 atoms, spin-polarised): from 10 s (112 k-points, bands at 43 k-points) to 21 s (112 k-points, bands at 15 k-points) on 16 vCPUs, summing to 57 s.", "r²SCAN+SOC single point with band energies, 2 runs (22 atoms, 3×3×3 k-mesh): 12 s (bands at 12 k-points) and 22 s (with a search for the band edges over many further k-points) on 16 vCPUs.", "Together these used 56 vCPU-minutes."]}}